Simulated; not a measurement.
{"formula": "Na3HPo", "space_group": "Pm-3m", "property": "refractive index and optical absorption", "method": {"name": "r²SCAN by independent particles, moved to HSE06's gap, without excitons, local fields, phonons or spin–orbit coupling", "program": "dft", "known_error": "In our tests on 54 crystals with direct gaps over 1.2 eV, it missed the refractive index measured below the gap by 3% on average, while Abbe numbers were about a quarter too high, and absorption near the edge was often only half the measured."}, "notes": ["The onsets share the error of HSE06's gap. We have no test against measurement on compounds of Po or At, and in our tests on 56 of Tl, Pb or Bi, HSE06 without spin–orbit coupling missed the measured gap by 0.5 eV on average, and was usually too wide.", "The remaining notes are on the crystal's structure and ground state.", "Nearly all the compounds of Po from which the hull is built are copies of like elements' compounds, so a missing competing phase is likelier than usual.", "Without spin–orbit coupling, the gap in r²SCAN of a compound of Pb, Bi or Po can be far wider than the real one, as it is in PbTe and Bi₂Te₃.", "With spin–orbit coupling a gap in r²SCAN is usually too narrow, so it needn't be nearer the real one than the gap without."], "caution": "Some of these results are doubtful; see the notes after them.", "values": {"refractive_index_at_long_wavelengths": 2.24, "electronic_permittivity": 5.03, "refractive_index_at_589_nm": 2.45, "abbe_number": 7.3, "onset_of_direct_absorption_at_1_per_μm_eV": 2.96, "onset_above_band_gap_eV": 0.23, "onset_of_direct_absorption_at_10_per_μm_eV": 3.18, "direct_absorption_at_589_nm_per_μm": 0, "efficiency_of_an_ideal_solar_cell_0.5_μm_thick_by_direct_absorption_percent": 4.6}, "structure": {"cell": {"a": 4.81}, "sites": [["Na", "3c", 0, 0.5, 0.5], ["H", "1b", 0.5, 0.5, 0.5], ["Po", "1a", 0, 0, 0]], "relaxed_in": "r²SCAN", "starting_structure": "a guess, made by putting other elements into another crystal's structure, with its cell estimated from like compounds, by learned potentials and a fit to DFT's volumes"}, "ground_state": {"method": "r²SCAN", "program": "dft", "energy_above_hull_meV_per_atom": 0, "magnetic_order": "none"}, "notes_on_the_results": {"notes": ["Every transition is moved up by 0.10 eV, which makes the least direct gap 2.96 eV, as in HSE06. The band gap in HSE06 is 2.73 eV, and without phonons nothing is absorbed between the two.", "The transition across r²SCAN's least direct gap, at X, is allowed: its Kane energy 2|p|²/m is 7.72 eV, as a mean over polarisations. That is summed over the 2 transitions within about 0.03 eV of the lowest.", "Up to 10 eV, the mean ε₂, smoothed by 0.1 eV, has peaks of 8.8 at 4.0 eV and 11 at 5.4 eV.", "Sunlight (AM1.5G) offers 3.7 mA/cm² above the band gap of 2.73 eV, of which a film 500 nm thick on a mirror, with no reflection at its front, absorbs 2.1 by direct transitions. With only the radiative loss of a perfect absorber with that gap, a film's efficiency would be 4.6%.", "Spin–orbit coupling, which is left out, narrows the least direct gap by 0.70 eV, and may move the onsets by as much. The Abbe number would be lower, with the edge so near to blue light. A solar cell's efficiency could be far from this one."]}, "run_times": {"this_property": ["HSE06 single point with band energies (5 atoms, 5×5×5 k-mesh, bands at 4 k-points): 10 s on 16 vCPUs (Intel Xeon).", "r²SCAN single point with independent-particle optics, 2 runs (5 atoms, 128 k-points): 6 s (1 k-point for the optics, 11 empty bands) and 18 s (22 empty bands, k·p interpolation between the k-points) on 4 vCPUs (Intel Xeon).", "Together these used 4.3 vCPU-minutes."]}}